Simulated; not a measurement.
{"formula": "Mn2SbAs", "space_group": "P-6m2", "property": "magnetic ground state among collinear orders", "method": {"name": "r²SCAN", "program": "dft", "known_error": "On metals of V to Ni other than oxides and halides in our tests, it told rightly whether a magnet has a net moment or is an antiferromagnet in 82 of 96, made strong magnets' net moments 14% too large on average, and gave moments to 13 of 22 that have no magnetic order. Its competing phases and elements may have used any of our builds. Put on one zero, their energies agreed within 0.13 meV per atom in nine of ten, but about one magnetic run in fifty ended in another state."}, "notes": ["The moments are spins alone, and a site's is that within a sphere whose radius is about 0.4 of its atom's shortest bond.", "The values with spin–orbit coupling rest on a further run, with no atom moved and the spins started along c. All the others leave it out.", "The polarisation is averaged over about 0.1 eV.", "Moments that are too large can reverse the polarisation's sign, as they do in iron.", "In our tests r²SCAN made most magnetic metals' net moments too large, a few by over half. A weak moment can be several times too large, and even a large one may not be real.", "r²SCAN's large moments on Mn made several metals' volumes over 5% too large in our tests."], "caution": "Some of these results are doubtful; see the notes after them.", "structure": {"cell": {"a": 3.926, "c": 5.88}, "sites": [["Mn", "2g", 0, 0, 0.2648], ["Sb", "1c", "1/3", "2/3", 0], ["As", "1f", "2/3", "1/3", 0.5]], "relaxed_in": "r²SCAN", "starting_structure": "a calculated one from the Materials Project"}, "values": {"magnetic_order": "ferromagnetic", "kind_of_order_is_decided_in_this_method": true, "net_moment_μB_per_formula_unit": 7.47, "magnetisation_T": 1.11, "site_moments_μB": {"Mn": 3.84, "Sb": -0.19, "As": -0.15}, "spin_polarisation_at_fermi_level_percent": 5, "with_spin_orbit": {"sizes_of_spin_moments_μB": {"Mn": 3.84, "Sb": 0.18, "As": 0.15}, "net_spin_moment_μB_per_formula_unit": 7.49}, "without_it_on_the_same_k_points": {"sizes_of_spin_moments_μB": {"Mn": 3.84, "Sb": 0.18, "As": 0.15}, "net_spin_moment_μB_per_formula_unit": 7.49}, "list_of_orders": [{"order": "parallel spins", "energy_meV_per_magnetic_atom": 0}, {"order": "spins opposed in all of the Mn–Mn pairs at 2.76 Å, none at 3.11 Å and none at 3.93 Å", "energy_meV_per_magnetic_atom": 40}, {"order": "spins opposed in all of the Mn–Mn pairs at 2.76 Å, all at 3.11 Å and 2/3 at 3.93 Å", "energy_meV_per_magnetic_atom": 79}, {"order": "spins opposed in all of the Mn–Mn pairs at 2.76 Å, none at 3.11 Å and 2/3 at 3.93 Å", "energy_meV_per_magnetic_atom": 84}]}, "ground_state": {"method": "r²SCAN", "program": "dft", "energy_above_hull_meV_per_atom": 38}, "notes_on_the_results": {"notes": ["By their coarse meshes of k-points, the list's energies can be several meV off.", "This is the lowest state found from eight collinear starts. The list's distances and energies, per Mn, are from rougher runs with fewer k-points, on the structure relaxed from parallel spins. With the two compared states relaxed and with the full k-points, the best other state of short period (spins opposed in all of the pairs at 2.76 Å, all at 3.11 Å and 2/3 at 3.93 Å) lies 66 meV per Mn higher. An order that turns over less often, as with two layers up and two down, or unevenly, as with one spin in four, lies closer to parallel spins, at +25 meV per Mn with the full k-points, but isn't counted as the best other state. The list leaves out further states, from +124 up."]}}